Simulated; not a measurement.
{"title": "Electromigration barriers: the Si vacancy on LuSi(001)", "crystal": {"formula": "LuSi", "structure": "CrB type", "space group": "Cmcm (63)", "r²SCAN conventional cell's edges in Å, and its angles": [4.135, 10.232, 3.748, 90.0, 90.0, 90.0]}, "face": "An ideal cut, bare and relaxed, with no search for a reconstruction or segregation. It has Lu and Si outermost.", "method": "Plane-wave PAW DFT, in a periodic slab of 60 atoms, 9.5 Å thick, with its lowest layers held, about 15 Å of vacuum and a dipole correction, at the perfect crystal's lattice at 0 K, with no spin–orbit coupling or zero-point energy. The learned potential PET-MAD proposed the starting structures, and gives none of the values. Structures and vibrations are r²SCAN's, without spin, with 0.25 eV of Gaussian smearing and k-points about 0.20 Å⁻¹ apart. Energies are single points on an interpolated mesh that is twice as fine, extrapolated from 0.15 eV of smearing to none, each with a search for lower electronic and magnetic states at 0.31 Å⁻¹. PBEsol and RPBE take those structures, scaled to their own volumes of the crystal. The smooth cutoff's middle is 360 eV in r²SCAN and 360 eV in the others.", "lab_check": "This method missed its lab check. The main method differed from 11 measured barriers of a metal's own adatom, on faces of Al, Cu, Ir, Rh and W, by 22% on average (9 too high), and gave no value for 1 more. Our limit for passing is 20%. Vacancies, formation energies and compounds' faces are unchecked.", "our_tests": "In r²SCAN, on pure metals, larger slabs moved 47 defects' easiest barriers on average by 5% of their mean size (0.29 eV at most, and 8 by over 10%), their formation energies by 10% (0.22 eV, and 22), and 39 activation energies by 4% (0.28 eV, and 7). Denser k-points moved barriers and activation energies by under 1% on average, and δD's prefactor by up to twofold. Compounds' faces weren't tested so. A search can miss a lower form or route. ", "about": "As this defect travels it carries 1 Si atom the other way. A migration barrier is the highest saddle of the lowest route found on which the defect advances without end, over the lowest form that has the same atoms, which needn't lie on that route. How much it carries depends on its number too, so the activation energy adds its formation energy, with atoms taken from or given to the bulk. That is an effective energy at 300 °C, with the chemical potentials that the bulk's single defects set at the exact composition. δD is its number per area in equilibrium, with its vibrations' entropy, times its diffusion coefficient and an atom's volume, on a terrace with no steps or thermal expansion. Neither δD nor the activation energy is given where it forms for under 0.15 eV in this slab, since a face with so cheap a defect wouldn't stay as it was cut. Rates are from classical harmonic transition-state theory, with the forms in equilibrium with each other, and are poor for barriers under about 0.15 eV. All methods use r²SCAN's vibrations of all the free atoms, in which any mode under 0.4 THz counts as that, but for a saddle's unstable one. Diffusion is that of a walk on the listed hops. A hop with no prefactor of its own takes that of r²SCAN's limiting one, and a form with no vibrations of its own takes the entropy of r²SCAN's lowest. The walk's count of parallel paths can be threefold off. The temperatures stand for a working chip, an accelerated test and the hottest step in making its wiring, at zero pressure. The current's force isn't calculated here. Lengths are in Å, volumes in Å³, charges in e and moments in μB. Bader charges are rough, and are left out where the program found their basins unstable.", "search": {"about": "The potential tried hops of near atoms of either element into an empty site, and of two in a chain where one alone fell back. The defect had to stay within about 5 Å across, with at most three further misplaced atoms or empty sites, and no deeper than 1.6 Å. That width left out its displaced neighbours. A second search, from another seed, went on from the first. It sought no saddle over 7 eV. r²SCAN screened the likely hops by single points, and refined the lowest routes by climbing-image elastic bands.", "on the potential": {"forms": 8, "elastic bands": 24}, "in r²SCAN": {"single points": 5, "relaxations": 3, "elastic bands": 4}}, "supercell": [[10.3378, 5.1158, 0.0], [0.0, 10.2317, 0.0], [0.0, 0.0, 24.0]], "top layers of the clean face, in r²SCAN": {"Si": {"mean Bader charge": -1.44}, "Lu": {"mean Bader charge": 1.53}}, "forms, with energies over each method's lowest": [{"form": 1, "energy, eV": {"r²SCAN": 0.0, "PBEsol": 0.0, "RPBE": 0.0}, "in r²SCAN": {"parts": [{"part": "Si vacancy", "site's depth under the top": 0.0, "neighbours": {"Si": "1 at 2.24", "Lu": "2 at 3.00, 2 at 3.08, 1 at 3.25"}, "neighbours in the perfect cell": {"Si": "1 at 2.40", "Lu": "2 at 2.90, 2 at 2.94, 1 at 3.08"}, "neighbours' mean Bader charges": {"Si": -1.97, "Lu": 1.42}}], "structure": {"elements, in order": "Si10Lu10Si19Lu20", "positions": [[2.0676, 11.0367, 6.5], [4.1351, 4.3109, 8.3742], [4.1351, 5.9208, 6.5], [6.2027, 9.4267, 8.3742], [6.2027, 11.0367, 6.5], [8.2702, 4.3109, 8.3742], [8.2702, 5.9208, 6.5], [0.0, 4.3109, 8.3742], [0.0, 5.9208, 6.5], [2.0676, 9.4267, 8.3742], [2.0676, 3.6795, 6.5], [4.1351, 11.668, 8.3742], [4.1351, 8.7953, 6.5], [6.2027, 6.5521, 8.3742], [6.2027, 3.6795, 6.5], [8.2702, 11.668, 8.3742], [8.2702, 8.7953, 6.5], [0.0, 1.4363, 8.3742], [0.0, 8.7953, 6.5], [2.0676, 6.5521, 8.3742], [2.0686, 11.0282, 10.3073], [4.1351, 4.3178, 12.1951], [2.0621, 11.0256, 14.0771], [4.1351, 5.9336, 10.3003], [6.212, 9.4265, 12.1722], [4.1351, 5.8291, 14.2383], [6.248, 9.618, 16.0296], [6.2015, 11.0282, 10.3073], [8.2721, 4.3156, 12.1537], [6.2079, 11.0252, 14.0772], [8.1849, 4.5142, 16.0441], [8.2626, 5.9205, 10.3008], [-0.002, 4.3155, 12.1537], [8.2803, 5.9117, 14.0629], [0.0852, 4.5143, 16.044], [0.0076, 5.9204, 10.3008], [2.0581, 9.4265, 12.1722], [-0.0104, 5.9119, 14.0628], [2.0223, 9.6181, 16.0293], [2.0744, 3.68, 10.3157], [4.1351, 11.6717, 12.2042], [2.0406, 3.7058, 14.0546], [4.1351, 11.479, 15.9408], [4.135, 8.7995, 10.2994], [6.1797, 6.5625, 12.2035], [4.1351, 8.801, 14.0979], [6.2948, 6.6775, 15.8357], [6.1958, 3.68, 10.3157], [8.2662, 11.6772, 12.1775], [6.2296, 3.7056, 14.0545], [8.2875, 11.6781, 15.915], [8.2691, 8.7898, 10.294], [0.0038, 1.4454, 12.1776], [8.3016, 8.8242, 14.0924], [-0.0176, 1.4462, 15.9151], [0.0011, 8.7898, 10.294], [2.0904, 6.5624, 12.2033], [-0.0316, 8.8241, 14.0924], [1.9752, 6.6774, 15.8354]]}}}, {"form": 2, "energy, eV": {"r²SCAN": 0.76, "PBEsol": 0.78, "RPBE": 0.69}, "in r²SCAN": {"parts": [{"part": "Si vacancy", "site's depth under the top": 0.0}, {"part": "Si vacancy", "site's depth under the top": 0.0}, {"part": "Si adatom", "height over the top": 0.76, "straight beneath": "Lu, 2.8 down", "neighbours": {"Si": "1 at 2.40", "Lu": "2 at 2.85, 1 at 2.91, 1 at 2.96"}}], "the parts' distances from each other": [5.52, 4.15, 2.53]}}, {"form": 3, "energy, eV": {"r²SCAN": 1.26, "PBEsol": 1.38, "RPBE": 1.13}, "in r²SCAN": {"parts": [{"part": "Si vacancy", "site's depth under the top": 0.0}, {"part": "Si vacancy", "site's depth under the top": 0.0}, {"part": "Si adatom", "height over the top": 0.68, "straight beneath": "Lu, 2.7 down", "neighbours": {"Lu": "1 at 2.70, 2 at 2.92, 1 at 2.94"}}], "the parts' distances from each other": [4.14, 2.44, 2.43]}}], "hops, with energies likewise": [{"hop": 1, "from form": 1, "to form": 3, "moves": ["Si goes 2.36 Å, from Si's site to off the sites"], "saddle, eV": {"r²SCAN": 1.32, "PBEsol": 1.39, "RPBE": 1.17}, "r²SCAN Vineyard prefactor from form 1, THz": 32.0}, {"hop": 2, "from form": 1, "to form": 2, "moves": ["Si goes 2.58 Å, from Si's site to off the sites"], "saddle, eV": {"r²SCAN": 1.38, "PBEsol": 1.27, "RPBE": 1.23}}, {"hop": 3, "from form": 1, "to form": 2, "moves": ["Si goes 4.14 Å, from Si's site to off the sites"], "saddle, eV": {"r²SCAN": 2.31, "PBEsol": 2.22, "RPBE": 2.03}, "r²SCAN Vineyard prefactor from form 1, THz": 45.0}], "directions": {"along [100]": {"the hops in one period of r²SCAN's route, each in some orientation and sense": [1, 1], "limiting hop": {"r²SCAN": 1, "PBEsol": 1, "RPBE": 1}, "migration barrier, eV": {"r²SCAN": 1.32, "PBEsol": 1.39, "RPBE": 1.17, "spread": "0.22 eV, or 17% of their mean size"}, "activation energy, with its formation, eV": {"r²SCAN": 2.29, "PBEsol": 2.36, "RPBE": 2.09, "spread": "0.27 eV, or 12% of their mean size"}, "rates": {"r²SCAN unstable mode, i THz": 2.2, "r²SCAN Vineyard prefactor from form 1, in the fixed cell, THz": 32.0, "log10 of the passages over one such saddle each way, per second, over the number of defects in the lowest form": {"100 °C": {"r²SCAN": -4.3, "PBEsol": -5.3, "RPBE": -2.3, "spread": 3.0}, "300 °C": {"r²SCAN": 1.9, "PBEsol": 1.3, "RPBE": 3.2, "spread": 1.9}, "400 °C": {"r²SCAN": 3.7, "PBEsol": 3.1, "RPBE": 4.7, "spread": 1.6}}}, "log10 of the defect's own diffusion coefficient at 300 °C, in cm²/s": {"r²SCAN": -13.1, "PBEsol": -13.8, "RPBE": -11.9}, "log10 of δD, in cm³/s": {"100 °C": {"r²SCAN": -40.8, "PBEsol": -41.6, "RPBE": -38.0, "spread": 3.6}, "300 °C": {"r²SCAN": -30.0, "PBEsol": -30.5, "RPBE": -28.2, "spread": 2.3}, "400 °C": {"r²SCAN": -27.0, "PBEsol": -27.4, "RPBE": -25.4, "spread": 2.0}}, "limiting saddle, in r²SCAN": {"moving atoms": [{"element": "Si", "off the straight line": 0.14, "neighbours": {"Lu": "1 at 2.70, 1 at 2.81, 1 at 2.87, 1 at 3.41"}, "Bader charge": -1.69}], "structure": {"elements, in order": "Si10Lu10Si19Lu20", "positions": [[2.0676, 11.0367, 6.5], [4.1351, 4.3109, 8.3742], [4.1351, 5.9208, 6.5], [6.2027, 9.4267, 8.3742], [6.2027, 11.0367, 6.5], [8.2702, 4.3109, 8.3742], [8.2702, 5.9208, 6.5], [0.0, 4.3109, 8.3742], [0.0, 5.9208, 6.5], [2.0676, 9.4267, 8.3742], [2.0676, 3.6795, 6.5], [4.1351, 11.668, 8.3742], [4.1351, 8.7953, 6.5], [6.2027, 6.5521, 8.3742], [6.2027, 3.6795, 6.5], [8.2702, 11.668, 8.3742], [8.2702, 8.7953, 6.5], [0.0, 1.4363, 8.3742], [0.0, 8.7953, 6.5], [2.0676, 6.5521, 8.3742], [2.0667, 11.0329, 10.309], [4.1274, 4.3189, 12.1764], [2.1182, 11.0387, 14.0975], [4.1369, 5.9391, 10.2892], [6.2029, 9.3921, 12.1606], [4.1071, 5.8354, 14.172], [6.1805, 9.4243, 15.9877], [6.2043, 11.0243, 10.3097], [8.2838, 4.3042, 12.1793], [6.2173, 10.893, 14.0367], [6.7626, 3.6089, 16.6639], [8.2686, 5.9244, 10.2929], [-0.0084, 4.3271, 12.1617], [8.3139, 5.9119, 14.1218], [0.1373, 4.4964, 16.0524], [0.0028, 5.9167, 10.3024], [2.0664, 9.4346, 12.1799], [-0.0378, 5.9201, 14.1029], [2.0024, 9.6575, 16.0619], [2.0691, 3.6814, 10.3119], [4.1442, 11.6592, 12.2009], [2.0528, 3.708, 14.0254], [4.3057, 11.5799, 15.9849], [4.1277, 8.7939, 10.2863], [6.2042, 6.5291, 12.1874], [4.1158, 8.7663, 14.1032], [6.2473, 6.3437, 15.9422], [6.2047, 3.6725, 10.311], [8.2699, 11.6553, 12.1786], [6.1995, 3.6283, 14.0214], [8.1669, 11.4711, 16.0932], [8.2742, 8.7889, 10.2705], [0.0019, 1.4505, 12.1968], [8.2979, 8.7716, 14.1052], [0.0801, 1.5603, 15.8536], [0.0018, 8.7941, 10.3102], [2.0746, 6.5672, 12.201], [-0.0096, 8.8307, 14.0885], [1.9867, 6.6904, 15.8359]]}}}, "across [100]": {"the hops in one period of r²SCAN's route, each in some orientation and sense": [3, 2], "limiting hop": {"r²SCAN": 3, "PBEsol": 3, "RPBE": 3}, "migration barrier, eV": {"r²SCAN": 2.31, "PBEsol": 2.22, "RPBE": 2.03, "spread": "0.28 eV, or 13% of their mean size"}, "activation energy, with its formation, eV": {"r²SCAN": 3.29, "PBEsol": 3.19, "RPBE": 2.95, "spread": "0.34 eV, or 11% of their mean size"}, "rates": {"r²SCAN unstable mode, i THz": 3.2, "r²SCAN Vineyard prefactor from form 1, in the fixed cell, THz": 45.0, "log10 of the passages over one such saddle each way, per second, over the number of defects in the lowest form": {"100 °C": {"r²SCAN": -17.6, "PBEsol": -16.3, "RPBE": -13.8, "spread": 3.8}, "300 °C": {"r²SCAN": -6.7, "PBEsol": -5.8, "RPBE": -4.2, "spread": 2.5}, "400 °C": {"r²SCAN": -3.6, "PBEsol": -2.9, "RPBE": -1.6, "spread": 2.0}}}, "log10 of the defect's own diffusion coefficient at 300 °C, in cm²/s": {"r²SCAN": -20.9, "PBEsol": -20.1, "RPBE": -18.5}, "log10 of δD, in cm³/s": {"100 °C": {"r²SCAN": -53.3, "PBEsol": -51.8, "RPBE": -48.7, "spread": 4.6}, "300 °C": {"r²SCAN": -37.8, "PBEsol": -36.8, "RPBE": -34.8, "spread": 3.0}, "400 °C": {"r²SCAN": -33.5, "PBEsol": -32.6, "RPBE": -31.0, "spread": 2.5}}, "limiting saddle, in r²SCAN": {"moving atoms": [{"element": "Si", "off the straight line": 0.24, "neighbours": {"Si": "1 at 2.51", "Lu": "1 at 2.61, 1 at 2.63, 1 at 3.17"}, "Bader charge": -1.03}], "structure": {"elements, in order": "Si10Lu10Si19Lu20", "positions": [[2.0676, 11.0367, 6.5], [4.1351, 4.3109, 8.3742], [4.1351, 5.9208, 6.5], [6.2027, 9.4267, 8.3742], [6.2027, 11.0367, 6.5], [8.2702, 4.3109, 8.3742], [8.2702, 5.9208, 6.5], [0.0, 4.3109, 8.3742], [0.0, 5.9208, 6.5], [2.0676, 9.4267, 8.3742], [2.0676, 3.6795, 6.5], [4.1351, 11.668, 8.3742], [4.1351, 8.7953, 6.5], [6.2027, 6.5521, 8.3742], [6.2027, 3.6795, 6.5], [8.2702, 11.668, 8.3742], [8.2702, 8.7953, 6.5], [0.0, 1.4363, 8.3742], [0.0, 8.7953, 6.5], [2.0676, 6.5521, 8.3742], [2.0676, 11.0426, 10.324], [4.1129, 4.3218, 12.197], [2.0756, 11.0942, 14.3592], [4.1179, 5.9312, 10.2956], [6.1965, 9.4219, 12.1421], [4.1159, 5.8251, 14.2078], [6.2623, 9.5951, 15.993], [6.1817, 11.036, 10.304], [8.2902, 4.324, 12.1263], [6.2783, 11.0108, 13.9879], [8.121, 4.4751, 16.0057], [8.2813, 5.9301, 10.2982], [0.016, 4.3222, 12.1677], [8.2062, 5.9107, 14.0036], [0.0335, 4.5865, 16.0375], [0.0229, 5.9133, 10.2962], [2.0646, 9.4351, 12.2372], [-0.0202, 5.9568, 14.0372], [2.0691, 11.9837, 16.705], [2.072, 3.6781, 10.299], [4.083, 11.6832, 12.2552], [2.0356, 3.6967, 14.201], [4.5722, 11.8104, 15.9324], [4.1078, 8.8032, 10.3175], [6.148, 6.5622, 12.1693], [4.1545, 8.8591, 14.1087], [6.2278, 6.6821, 15.8063], [6.189, 3.6807, 10.3089], [8.2945, 11.6851, 12.1237], [6.2534, 3.709, 13.946], [8.282, 11.7226, 15.8836], [8.2787, 8.7905, 10.2925], [0.0554, 1.4552, 12.2449], [8.2756, 8.8485, 14.0308], [-0.4363, 1.6374, 15.9976], [0.0296, 8.7972, 10.3109], [2.0878, 6.5676, 12.2264], [-0.0522, 8.8722, 14.0875], [1.9702, 6.6159, 15.8426]]}}}}, "for reference, copper's vacancy on (111), calculated alike": {"migration barrier, eV": {"r²SCAN": 0.74, "PBEsol": 0.75, "RPBE": 0.63}, "activation energy, with its formation, eV": {"r²SCAN": 1.61, "PBEsol": 1.68, "RPBE": 1.35}}, "doubts": ["Some of these results are doubtful; see the notes after them."], "notes_on_the_results": {"doubts": ["Some of its structures, but not all, have moments on the slab's held underside, and their magnetism lowers them by up to 0.05 eV in r²SCAN. So that much of its energies' differences may not be the defect's own.", "The search found other magnetic states, lower by up to 0.05 eV in r²SCAN. Their energies are used, but their structures weren't relaxed again. r²SCAN tends to overstate metals' magnetism.", "In r²SCAN the Si adatom on (001) forms for under 0.15 eV, so in equilibrium this face wouldn't stay as it was cut."]}, "run_times": ["r²SCAN relaxation of the crystal, and its stresses in each functional, in the DFT code (4 atoms): 109 s on 16 vCPUs (AMD EPYC).", "r²SCAN relaxation of the clean face in the DFT code (12 atoms): 16 s on 16 vCPUs (AMD EPYC).", "r²SCAN relaxation, 4 runs (59 to 60 atoms): 8 to 16 s each on one H100.", "r²SCAN single point, with a search for lower electronic states, in the DFT code, 7 runs (59 to 60 atoms): 18 to 74 s each on one H100.", "PBEsol single point, with a search for lower electronic states, in the DFT code, 7 runs (59 to 60 atoms): 12 to 23 s each on one H100.", "RPBE single point, with a search for lower electronic states, in the DFT code, 7 runs (59 to 60 atoms): 13 to 26 s each on one H100.", "r²SCAN vibrations in the DFT code (60 atoms): 58 s on one H100.", "search for forms and paths on a learned potential, 2 runs (59 atoms): 219 to 252 s each on 16 vCPUs (AMD EPYC).", "r²SCAN single points on proposed structures in the DFT code (59 atoms): 26 s on one H100.", "r²SCAN climbing-image elastic band in the DFT code, 4 runs (59 atoms): 30 to 50 s each on one H100.", "r²SCAN vibrations, for some of the atoms, in the DFT code, 8 runs (59 atoms): 83 to 119 s each on one H100."]}